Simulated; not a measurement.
{"formula": "SrCl2", "space_group": "Fm-3m", "property": "a structure, formation energy and energy above competing phases from up to four learned potentials", "method": {"name": "a look by learned potentials, starting from the crystal as relaxed in r²SCAN+rVV10", "program": "UPET 0.3.1; MACE 0.3.16; ASE 3.30", "run_in": "the learned potential PET-MAD", "as_run": ["Learned potentials relaxed the crystal again, with its symmetry kept, so the structure and all values here come from their relaxations and not from DFT's. They give no moments and no gap. This is PET-MAD's structure."], "in_general": "Up to four learned potentials, and not DFT, relax the crystal, its elements and its likeliest competing phases: PET-MAD 1.6 and PET-OMATPES, which learned r²SCAN, and PET-OMat and MACE-MPA-0, which learned PBE. The first that suits it gives the values. None has dispersion or tells magnetic orders apart. For nine in ten dense, nonmagnetic crystals, volume was within 1% of r²SCAN's, and energy above competing phases within 25 meV per atom. ASE relaxes each structure, and our own scripts compare their energies. A gas is taken as a solid, with a fixed correction to r²SCAN's gas in the potentials that learned that functional."}, "notes": ["potential | learned from | space group | volume (Å³ per atom) | formation energy (eV per atom) | height above the lowest mixture (meV per atom) | height above the formula's lowest other listed structure (meV per atom)", "Fixed settings of the potentials' relaxations of a crystal and its competing phases, unless a run says otherwise: BFGS moves the atoms and the cell together, in steps of up to 0.15 Å, until the forces are under 0.003 eV/Å or ten energies in a row lie within 0.04 meV per atom. It stops after 300 steps, or fewer in a cell of over 20 atoms, and has then settled only if its energy moved by under 2 meV per atom in the last fifth of those steps."], "caution": "Some of these results are doubtful; see the notes after them.", "values": {"volume_in_a_learned_potential_at_its_own_relaxed_structure_in_Å³_per_atom": 28.44, "formation_energy_in_a_learned_potential_at_its_own_relaxed_structures_in_eV_per_atom": -2.873, "energy_above_competing_phases_in_a_learned_potential_at_its_own_relaxed_structures_in_meV_per_atom": -239}, "structure": {"cell": {"a": 6.95}, "sites": [["Sr", "4a", 0, 0, 0], ["Cl", "8c", 0.25, 0.25, 0.25]], "relaxed_in": "r²SCAN+rVV10", "starting_structure": "a measured one from the Crystallography Open Database"}, "notes_on_the_results": {"notes": ["Learned potentials relaxed the crystal again, with its symmetry kept, so the structure and all values here come from their relaxations and not from DFT's. They give no moments and no gap. This is PET-MAD's structure.", "Relaxed SrCl₂: space group Fm-3m, 3 atoms in the primitive cell, 28.44 Å³ per atom, 3.09 g/cm³", "{\"group\": \"Fm-3m\", \"cell\": {\"a\": 6.988}, \"sites\": [[\"Sr\", \"4a\", 0, 0, 0], [\"Cl\", \"8c\", 0.25, 0.25, 0.25]]}", "Neighbours: Sr has 8 Cl at 3.03 Å [SrCl₈ cube]. Cl has 4 Sr at 3.03 Å.", "PET-MAD | r²SCAN | Fm-3m | 28.44 | −2.873 | −239 | −7", "PET-OMATPES | r²SCAN | Fm-3m | 28.55 | −2.839 | −236 | −4", "PET-OMat | PBE | Fm-3m | 29.14 | −2.485 | −233 | −9", "MACE-MPA-0 | PBE | Fm-3m | 28.94 | −2.489 | −192 | −9", "Each potential's energies are on its own scale. It relaxed the elements too, and the listed phases that were likeliest to compete: one compound of another formula and 3 other structures of this formula. In PET-MAD the energy above these competing phases is −239 meV per atom, which is the height above the mixture.", "In each potential, the lowest mixture is 97% Sr₆Cl₁₃ (structure by analogy, space group C2/c) and 3% elemental Sr (space group Fm-3m), by atoms. In each potential, the formula's lowest other listed structure is SrCl₂ (structure by analogy, space group P4/n).", "The two that learned PBE differ by over 40 meV per atom in a height, although their atoms are arranged alike, so at least one of them is far off here.", "Relaxing the crystal took 2 steps in PET-MAD, 2 steps in PET-OMATPES (from PET-MAD's result), 3 steps in PET-OMat and 3 steps in MACE-MPA-0."]}, "run_times": {"this_calculation": ["The learned potentials MACE-MPA-0, PET-MAD, PET-OMat and PET-OMATPES, relaxation in each, 9 runs: from 12 s (3 atoms) to 41 s (38 atoms) on 4 vCPUs (AMD EPYC), summing to 3.5 min."]}}